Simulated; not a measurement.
{"formula": "Co2FeGe", "space_group": "Fm-3m", "property": "relaxed structure and ground state", "method": {"name": "r²SCAN+D3", "program": "dft", "in_general": "The crystal is relaxed with density functional theory in a plane-wave PAW code, using r²SCAN+D3, with spin. That is r²SCAN, a meta-GGA functional, with the D3(BJ) correction for dispersion forces. DFT starts from a learned potential's guess (PET-MAD or PET-OMat) where that lies near the starting structure, and from the starting structure too where the guess goes far. A few collinear magnetic orders are tried wherever a moment survives, and the relaxation keeps the starting symmetry unless such an order lowers it. All this is at 0 K, for perfectly ordered crystals, without zero-point energy, spin–orbit coupling or a Hubbard U. D3 adds an attraction between pairs of atoms, whose strength goes by their elements and their numbers of neighbours. It is used with Becke–Johnson damping and without its three-body term. D4 has one, but its pair terms differ too, since they depend on charges and have other fitted numbers. In the binding between layers, chains or molecules, that difference outweighed the triples in about half of 38 crystals that we compared. For some elements the pairs' strength can change abruptly with the number of neighbours, which put steps of up to 75 meV per atom in the energies of their measured crystals as we scaled the cells. Such steps turned up with Cr, Mn, Fe, Co, Ni, Ge, Mo, Tc, Ru, Pd, In, Sn, W, Re, Tl and Pb, though seldom with some of them.", "caveats": ["r²SCAN puts the magnetic metals Cr, Fe and Co too low in energy beside many of their compounds, so one that has been made can seem unstable, most of all where that element is among its competing phases. In our tests, the formation energies of CoSb, Co₂P, Zr₂Co, HfCo₂, FeGe, FeSi and Cr₃Si lay about 0.1 to 0.2 eV per atom above measured ones, but those of Pt's alloys with Cr or Fe (CrPt₃, FePt, FePt₃ and Fe₃Pt) lay about as far below."]}, "notes": ["r²SCAN puts the magnetic metals Cr, Fe and Co too low in energy beside many of their compounds, so one that has been made can seem unstable, most of all where that element is among its competing phases. In our tests, the formation energies of CoSb, Co₂P, Zr₂Co, HfCo₂, FeGe, FeSi and Cr₃Si lay about 0.1 to 0.2 eV per atom above measured ones, but those of Pt's alloys with Cr or Fe (CrPt₃, FePt, FePt₃ and Fe₃Pt) lay about as far below.", "The dispersion term of r²SCAN+D3 can change abruptly with an atom's number of neighbours. As we scaled measured crystals' cells, this put steps of up to 43 meV per atom in the energies of some with Fe, and of up to 15 meV per atom in the energies of some with Co, and of up to 5 meV per atom in the energies of some with Ge. We didn't check this crystal or its elements' references for such a step. One could make its cell and energy wrong."], "structure": {"cell": {"a": 5.678}, "sites": [["Co", "8c", 0.25, 0.25, 0.25], ["Fe", "4a", 0, 0, 0], ["Ge", "4b", 0.5, 0.5, 0.5]], "relaxed_in": "r²SCAN+D3", "starting_structure": "a calculated one from the Materials Project", "before_relaxation": {"space_group": "Fm-3m", "cell": {"a": 5.703}, "sites": [["Co", "8c", 0.25, 0.25, 0.25], ["Fe", "4a", 0, 0, 0], ["Ge", "4b", 0.5, 0.5, 0.5]]}}, "values": {"volume_Å3_per_atom": 11.44, "density_g_per_cm3": 8.94, "formation_energy_eV_per_atom": -0.231, "band_gap_eV": 0.0, "magnetic_order": "ferromagnetic", "net_spin_moment_μB_per_formula_unit": 6.0, "largest_atomic_spin_moment_μB": 3.11}, "notes_on_the_results": {"notes": ["Relaxed Co₂FeGe: space group Fm-3m, 4 atoms in the primitive cell, 11.44 Å³ per atom, 8.94 g/cm³", "Neighbours: Co has 4 Fe at 2.46 Å, 4 Ge at 2.46 Å and 6 Co at 2.84 Å. Fe has 8 Co at 2.46 Å and 6 Ge at 2.84 Å. Ge has 8 Co at 2.46 Å and 6 Fe at 2.84 Å.", "Formation energy: −0.231 eV per atom, from ferromagnetic fcc Co (space group Fm-3m; r²SCAN+D3 puts this form 24 meV per atom lower than hcp Co), ferromagnetic bcc Fe (space group Im-3m) and Ge (space group Fd-3m).", "Magnetism: ferromagnetic, with a net moment of 6.00 μB per formula unit (μ₀M = 1.528 T). The moments within atomic spheres, whose radii are about 0.4 of each atom's shortest bond and so grow with it, are Co 1.54, Fe 3.11 μB.", "This is the lowest state found from nine collinear starts. On the structure relaxed from parallel spins, rougher runs with fewer k-points give the states these energies in meV per Co or Fe atom, by the share of pairs that are opposed: parallel, 0; 1/4 of Co–Fe at 2.46 Å and 1/3 of Co–Co at 2.84 Å, +156; 1/4 of Co–Fe at 2.46 Å and half of Co–Co at 2.84 Å, +188. With each relaxed and with the full k-points, the best other state of short period lies 178 meV per Co or Fe atom higher. An order that turns over less often, as with two layers up and two down, or unevenly, as with one spin in four, lies closer to parallel spins, at +144 meV per Co or Fe atom with the full k-points, but isn't counted as the best other state. The list leaves out further states, from +274 up.", "Band gap (r²SCAN+D3): none, so it is a metal. The density of states at the Fermi level, averaged over about 0.1 eV, is 0.15 per eV per atom. Its spin polarisation is 100%, in favour of the majority spin. It is a half-metal: the minority spin has a gap of 0.71 eV, with the Fermi level 0.55 eV above the gap's lower edge."]}, "run_times": {"this_calculation": ["r²SCAN+D3 single point, 7 runs: from 3 s (4 atoms, 6×6×6 k-mesh, spin-polarised) to 9 s (8 atoms, 432 k-points, spin-polarised, light settings) on 4 vCPUs (AMD EPYC), summing to 38 s.", "r²SCAN+D3 single point, 3 runs (spin-polarised): from 6 s (16 atoms, 216 k-points, light settings) to 18 s (16 atoms, 490 k-points) on 16 vCPUs, summing to 30 s.", "r²SCAN+D3 relaxation (4 atoms, 9×9×9 k-mesh, spin-polarised, 5 steps): 5 s on 4 vCPUs (AMD EPYC).", "r²SCAN+D3 relaxation, 3 runs (spin-polarised): from 7 s (4 atoms, 17×17×17 k-mesh, 4 steps) to 12 s (16 atoms, 210 k-points, 7 steps) on 16 vCPUs (AMD EPYC), summing to 26 s.", "r²SCAN+D3 single point, 3 runs (spin-polarised, light settings): from 21 s (4 atoms, 9×9×9 k-mesh) to 1.9 min (8 atoms, 432 k-points) on 4 vCPUs (AMD EPYC), summing to 2.6 min.", "r²SCAN+D3 relaxation (8 atoms, 392 k-points, spin-polarised, 9 steps): 58 s on 16 vCPUs (AMD EPYC).", "r²SCAN+D3 single point with band energies, 2 runs (4 atoms, 17×17×17 k-mesh, spin-polarised): 8 s (bands at 5 k-points) and 11 s (bands at 145 k-points) on 4 vCPUs (AMD EPYC).", "s-dftd3, D3 dispersion energies at several volumes (4 atoms): 1 s on 4 vCPUs (AMD EPYC).", "Together these used 45 vCPU-minutes."]}}